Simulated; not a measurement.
{"formula": "Na3Ba2SrBiSb2", "space_group": "Amm2", "property": "effective masses", "method": {"name": "r²SCAN+rVV10 without spin–orbit coupling or phonons, as the bare bands' conductivity masses, averaged over each edge's carriers at 300 K", "program": "The DFT code and BoltzTraP2 26.3.1", "known_error": "Without spin–orbit coupling, masses in compounds of Tl, Pb, Bi, Po or At can be far off, and in our tests on two lead chalcogenides were about four times the measured ones or more."}, "notes": ["A carrier's mass is the harmonic mean over directions.", "The distance to the next band is the least at one k-point, among the states within 0.1 eV of the edge.", "Spin–orbit coupling on its heavy atoms can change the masses markedly.", "The remaining notes are on the crystal's structure and ground state.", "Without spin–orbit coupling, the gap in r²SCAN+rVV10 of a compound of Pb, Bi or Po can be far wider than the real one, as it is in PbTe and Bi₂Te₃.", "With spin–orbit coupling a gap in r²SCAN+rVV10 is usually too narrow, so it needn't be nearer the real one than the gap without."], "structure": {"cell": {"a": 5.005, "b": 14.462, "c": 8.503}, "sites": [["Na", "2a", 0, 0, 0], ["Na", "4d", 0, 0.1212, 0.3671], ["Ba", "4e", 0.5, 0.2112, 0.0302], ["Sr", "2b", 0.5, 0, 0.6606], ["Bi", "2b", 0.5, 0, 0.251], ["Sb", "4d", 0, 0.1618, 0.7408]], "relaxed_in": "r²SCAN+rVV10", "starting_structure": "a calculated one from the Open Quantum Materials Database"}, "values": {"electron_mass_mₑ": 0.37, "electron_masses_by_direction_mₑ": {"along a": 0.17, "along b": 0.85, "along c": 0.94}, "electron_density_of_states_mass_mₑ": 0.45, "effective_density_of_conduction_states_at_300_K_per_cm3": 7.6e+18, "conduction_bottom_at": "Γ", "distance_to_the_next_conduction_band_eV": 0.16, "hole_mass_mₑ": 0.53, "hole_masses_by_direction_mₑ": {"along a": 0.24, "along c": 1.3, "along b": 1.5}, "hole_density_of_states_mass_mₑ": 0.65, "effective_density_of_valence_states_at_300_K_per_cm3": 1.3e+19, "valence_top_at": "Γ", "distance_to_the_next_valence_band_eV": 0.04}, "ground_state": {"method": "r²SCAN+rVV10", "program": "dft", "energy_above_hull_meV_per_atom": 2, "magnetic_order": "none"}, "run_times": {"this_property": ["r²SCAN+rVV10 single point with band energies (9 atoms, 32 k-points, bands at 40 k-points): 22 s on 4 vCPUs (Intel Xeon).", "r²SCAN+rVV10 single point with band energies, 5 runs (9 atoms, 32 k-points): from 10 s (bands at 97 k-points) to 42 s (bands at 320 k-points) on 16 vCPUs, summing to 2.0 min.", "BoltzTraP2, band interpolation and Boltzmann transport (9 atoms, 6 bands, 539 irreducible k-points): 17 s on 4 vCPUs (AMD EPYC).", "Together these used 35 vCPU-minutes."]}}